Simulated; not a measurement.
{"material": "amorphous Ge₂₁As₂₀S₅₉", "family": "selector and phase-change alloys", "design": {"base": "S", "second": "As", "second_percent": 20, "third": "Ge", "third_percent": 21, "fourth": null, "fourth_percent": 0}, "nominal_atomic_percent": {"As": 20.0, "Ge": 21.0, "S": 59.0}, "method": "One cell of this glass, which learned potentials quenched from the melt and DFT then relaxed. One cell's values scatter about the glass's. The melts were cooled under a load, which was chosen to bring six trial glasses near their measured densities. So fast a quench leaves more disorder than a real glass has, and the composition may really crystallise or unmix. VASP then calculated the cells in r²SCAN+rVV10 at one k-point, without spin. A cell counts as relaxed if no force is over 0.15 eV/Å. A learned potential proposes how the ions follow a strain or a field, and directions in which it slides are pinned. That can leave one cell's modulus a fifth too high. The moduli are Voigt's averages, an upper bound. Neighbours are counted within 0.4 Å of the sum of their covalent radii but not across four-membered rings, and their means are over the atoms. The mean bond length averages each kind of bond's median. The formation energy is from the elements' crystals and molecules, whose runs had their own cutoff and k-meshes, with no correction. The electrons' responses are plain r²SCAN's. The spectrum is of independent electrons on a finer mesh, with the empty bands raised by HSE06's shift. Tauc's line is fitted where α is 100,000 to 400,000 per cm. The index is at 1550 nm, from that spectrum alone. The index leaves out the defects' absorption, below the Tauc gap or under 0.25 eV in r²SCAN. A nearly gapless cell's index can be a fifth from the others'.", "check_against_measurements": {"summary": "Against measurements on chalcogenide films and glasses, this method's mean error, and its root-mean-square error in a change, were: density 3% low and 4% (32 cases, and 1 with no value); Young's modulus 14% low and 20% (32 cases); index 7% high and 11% (18 cases); dielectric constant κ 4% high and 24% (8 cases, and 2 with no value); Tauc gap 22% low and 29% (27 cases). Over amorphous materials of all sorts, they were 1% high and 2% for 50 bond lengths, and 1% high and 13% for 53 coordination numbers. Between like materials the Tauc gap did no better than predicting no change. There were too few cases to judge dielectric constant κ. No formation energy or thermal conductivity was compared.", "properties": {"density": {"bar": "met", "least_change_taken_as_resolved": "10%"}, "Young's modulus": {"bar": "missed, with an error in a change of 20%, against a bar of 13% and 44% for predicting no change", "least_change_taken_as_resolved": "22%"}, "refractive index": {"bar": "missed, with an error in a change of 11%, against a bar of 3.5% and 22% for predicting no change", "least_change_taken_as_resolved": "13%"}, "mean bond length": {"bar": "missed, with an error in a change of 2.7% among films, against a bar of 2% and 22% for predicting no change", "least_change_taken_as_resolved": "4%"}, "mean coordination number": {"bar": "missed, with an error in a change of 13% (15% among films), against a bar of 10% and 69% for predicting no change", "least_change_taken_as_resolved": "17%"}}, "failed": {"Tauc gap, between like materials": "an error in a change of 29%, against a bar of 9% and 24% for predicting no change"}}, "atoms_in_the_cell": {"As": 20, "Ge": 21, "S": 59}, "density_g_per_cm3": 2.99, "youngs_modulus_gpa": 14.136, "mean_coordination": 2.62, "mean_bond_length_angstrom": 2.276, "formation_energy_ev_per_atom": -0.201, "static_dielectric_constant": 7.078, "refractive_index": 2.293, "tauc_gap_ev": 2.208, "bulk_modulus_gpa": 11.019, "shear_modulus_gpa": 5.495, "electronic_dielectric_constant": 5.112, "hse06_gap_between_levels_at_gamma_ev": 1.904, "failures": [], "structure_from_the_learned_potential": {"cubic_cell_side_angstrom": 13.819, "positions_angstrom": {"As": [[9.348, 13.006, 7.908], [3.405, 11.39, 13.44], [3.37, 8.67, 6.64], [13.216, 4.437, 10.972], [5.425, 2.285, 9.055], [8.07, 9.253, 1.024], [13.561, 5.938, 8.958], [4.309, 8.428, 11.544], [6.631, 8.096, 10.618], [1.438, 7.661, 0.345], [1.559, 12.41, 5.236], [5.476, 9.762, 7.533], [1.992, 11.041, 11.309], [8.076, 0.779, 1.69], [11.096, 12.321, 6.161], [4.627, 11.503, 5.902], [6.962, 12.286, 1.462], [3.993, 8.012, 1.975], [8.879, 8.28, 12.627], [4.844, 9.388, 13.774]], "Ge": [[9.206, 5.96, 8.039], [4.317, 13.699, 11.083], [13.452, 6.707, 1.734], [4.658, 1.59, 0.407], [6.573, 6.369, 2.622], [12.116, 3.791, 2.994], [2.63, 6.627, 11.061], [6.323, 6.814, 6.111], [11.298, 10.707, 9.956], [13.705, 10.714, 0.568], [10.068, 3.911, 10.758], [2.365, 3.745, 9.235], [8.539, 2.634, 7.931], [13.746, 9.845, 3.395], [2.653, 1.546, 2.6], [10.018, 6.565, 2.129], [10.647, 9.247, 7.447], [0.527, 1.653, 4.63], [11.786, 12.683, 12.206], [11.822, 2.304, 13.46], [8.1, 13.268, 4.608]], "S": [[3.93, 1.795, 12.122], [3.947, 5.139, 10.07], [9.369, 8.575, 2.799], [2.796, 12.125, 7.11], [6.499, 2.401, 7.063], [3.635, 9.965, 10.126], [10.13, 1.213, 7.404], [13.633, 7.656, 3.778], [8.875, 11.33, 0.662], [1.663, 5.799, 12.897], [5.234, 12.232, 12.431], [0.054, 8.976, 12.948], [0.193, 0.136, 6.202], [7.492, 12.821, 6.682], [4.071, 13.793, 1.864], [3.614, 9.859, 4.706], [11.116, 10.502, 12.166], [0.132, 10.622, 5.457], [4.714, 5.927, 1.443], [6.833, 2.016, 0.29], [7.18, 6.756, 12.335], [10.351, 10.304, 5.546], [10.315, 13.377, 4.367], [5.784, 0.064, 9.439], [6.971, 6.019, 8.119], [11.553, 6.847, 0.54], [5.922, 8.439, 3.085], [12.582, 9.526, 8.569], [10.431, 0.341, 13.011], [6.994, 8.947, 6.103], [0.531, 0.879, 2.52], [1.131, 3.039, 10.943], [10.04, 3.808, 12.929], [3.291, 3.152, 1.238], [8.182, 5.602, 1.256], [11.869, 3.035, 9.806], [9.997, 6.102, 10.108], [11.028, 2.256, 1.894], [7.251, 1.316, 3.727], [13.797, 12.643, 13.275], [0.127, 4.556, 1.949], [2.71, 2.225, 4.704], [7.13, 5.419, 4.571], [10.823, 5.427, 3.839], [9.338, 10.021, 9.061], [10.317, 7.246, 6.617], [9.723, 4.172, 6.883], [12.081, 10.582, 2.073], [7.099, 11.575, 3.575], [1.149, 7.576, 9.718], [4.11, 6.634, 6.078], [1.067, 4.655, 7.702], [2.296, 13.051, 10.416], [12.78, 3.142, 5.051], [3.334, 2.057, 8.192], [8.228, 2.836, 10.119], [12.035, 12.81, 9.955], [7.535, 9.864, 11.694], [1.588, 10.552, 2.033]]}}, "structure_relaxed_by_dft": {"cubic_cell_side_angstrom": 13.975, "positions_angstrom": {"As": [[9.363, 13.159, 7.997], [3.445, 11.485, 13.59], [3.421, 8.855, 6.664], [13.346, 4.529, 11.167], [5.482, 2.288, 9.254], [8.247, 9.369, 1.098], [13.764, 6.023, 9.152], [4.366, 8.476, 11.705], [6.767, 8.147, 10.83], [1.407, 7.84, 0.337], [1.527, 12.525, 5.214], [5.521, 9.982, 7.52], [2.079, 11.119, 11.437], [8.19, 0.699, 1.653], [11.18, 12.432, 6.355], [4.615, 11.674, 5.838], [7.128, 12.334, 1.467], [4.044, 8.032, 1.928], [9.058, 8.355, 12.898], [4.84, 9.467, 13.913]], "Ge": [[9.254, 6.026, 8.116], [4.374, 13.798, 11.229], [13.604, 6.816, 1.756], [4.713, 1.552, 0.412], [6.709, 6.5, 2.646], [12.274, 3.858, 2.991], [2.652, 6.697, 11.246], [6.406, 6.977, 6.163], [11.401, 10.778, 10.071], [13.803, 10.853, 0.534], [10.185, 4.006, 10.862], [2.381, 3.798, 9.464], [8.611, 2.669, 8.063], [13.875, 9.972, 3.378], [2.689, 1.531, 2.59], [10.173, 6.665, 2.222], [10.723, 9.306, 7.546], [0.501, 1.634, 4.58], [11.926, 12.837, 12.275], [11.979, 2.377, 13.562], [8.248, 13.359, 4.652]], "S": [[3.909, 1.722, 12.292], [3.969, 5.181, 10.289], [9.469, 8.651, 2.934], [2.758, 12.249, 7.09], [6.539, 2.42, 7.252], [3.799, 10.081, 10.311], [10.144, 1.215, 7.436], [13.748, 7.783, 3.792], [9.097, 11.43, 0.723], [1.609, 5.934, 13.071], [5.296, 12.355, 12.616], [13.94, 9.104, 13.077], [0.106, 0.077, 6.111], [7.531, 12.971, 6.716], [4.12, 13.919, 1.865], [3.622, 10.008, 4.664], [11.175, 10.68, 12.294], [0.093, 10.743, 5.449], [4.887, 5.996, 1.407], [6.902, 1.924, 0.26], [7.351, 6.833, 12.554], [10.458, 10.417, 5.667], [10.483, 13.459, 4.499], [5.843, 0.053, 9.577], [7.015, 6.156, 8.181], [11.681, 6.979, 0.604], [5.921, 8.529, 3.118], [12.664, 9.571, 8.669], [10.596, 0.41, 13.007], [7.059, 9.122, 6.118], [0.541, 0.907, 2.455], [1.118, 3.144, 11.194], [10.191, 3.909, 13.041], [3.393, 3.153, 1.261], [8.347, 5.741, 1.286], [12.015, 3.166, 9.909], [10.04, 6.198, 10.194], [11.175, 2.347, 1.86], [7.458, 1.26, 3.721], [13.931, 12.777, 13.378], [0.137, 4.656, 1.957], [2.693, 2.162, 4.718], [7.262, 5.585, 4.621], [10.992, 5.477, 3.903], [9.429, 10.125, 9.161], [10.338, 7.325, 6.672], [9.783, 4.215, 6.993], [12.194, 10.707, 2.067], [7.221, 11.676, 3.6], [1.21, 7.672, 9.877], [4.171, 6.812, 6.196], [1.106, 4.722, 7.907], [2.367, 13.115, 10.494], [12.926, 3.139, 5.038], [3.365, 2.083, 8.44], [8.363, 2.872, 10.262], [12.209, 12.862, 10.019], [7.699, 9.911, 11.89], [1.553, 10.65, 1.986]]}}, "run_times": ["melt and quench on a learned NEP in LAMMPS, and an anneal on PET-MAD-S 1.6, 6 runs (100 atoms): 1,213 to 1,430 s each on 4 vCPUs (AMD EPYC).", "r²SCAN+rVV10 relaxation in VASP, 6 runs (100 atoms): 318 to 749 s each on 16 vCPUs (AMD EPYC, Intel Xeon).", "r²SCAN response to a field in VASP, 4 runs (100 atoms): 1,762 to 3,090 s each on 16 vCPUs (AMD EPYC).", "r²SCAN+rVV10 force constants in VASP, 4 runs (100 atoms): 526 to 669 s each on 16 vCPUs (AMD EPYC).", "r²SCAN+rVV10 elastic constants in VASP, 6 runs (100 atoms): 755 to 1,237 s each on 16 vCPUs (AMD EPYC).", "HSE06 levels in VASP, 4 runs (100 atoms): 141 to 218 s each on 16 vCPUs (AMD EPYC, Intel Xeon).", "r²SCAN optical spectrum in VASP, 4 runs (100 atoms): 422 to 841 s each on 16 vCPUs (AMD EPYC, Intel Xeon)."]}